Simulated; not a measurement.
{"formula": "Sr2Rh3CuAs4", "space_group": "P-4m2", "property": "electric field gradients and quadrupole couplings", "method": {"name": "r²SCAN", "program": "dft", "known_error": "In our tests on 74 crystals, 83 quadrupole couplings of various elements lay typically 10% from the measured ones, and within 25% four times in five, though small ones can be far off."}, "notes": ["The gradients are for atoms at rest. Vzz is the tensor's principal value of largest size. A coupling is the size of eQVzz/h, for the isotope's tabulated quadrupole moment Q (Stone, IAEA, INDC(NDS)-0833, 2021). A site's number counts its element's sites in the structure's order."], "structure": {"cell": {"a": 4.385, "c": 9.814}, "sites": [["Sr", "2g", 0, 0.5, 0.2517], ["Rh", "1a", 0, 0, 0], ["Rh", "2g", 0, 0.5, 0.6145], ["Cu", "1b", 0.5, 0.5, 0], ["As", "1c", 0.5, 0.5, 0.5], ["As", "1d", 0, 0, 0.5], ["As", "2g", 0, 0.5, 0.871]], "relaxed_in": "r²SCAN", "starting_structure": "a calculated one from the Alexandria database"}, "values": {"sites": {"Sr": {"Vzz_1e21_V_per_m2": -1.01, "asymmetry": 0.05, "isotope": "87Sr", "quadrupole_coupling_size_MHz": 7.44, "highest_NQR_line_MHz": 1.24}, "Rh1": {"Vzz_1e21_V_per_m2": 1.6, "asymmetry": 0.0}, "Rh2": {"Vzz_1e21_V_per_m2": -3.82, "asymmetry": 0.12}, "Cu": {"Vzz_1e21_V_per_m2": 1.2, "asymmetry": 0.0, "Vzz_axis": "along c", "isotope": "63Cu", "quadrupole_coupling_size_MHz": 6.37, "highest_NQR_line_MHz": 3.19}, "As1": {"Vzz_1e21_V_per_m2": -10.9, "asymmetry": 0.0, "isotope": "75As", "quadrupole_coupling_size_MHz": 81.7, "highest_NQR_line_MHz": 40.9}, "As2": {"Vzz_1e21_V_per_m2": -10.3, "asymmetry": 0.0, "isotope": "75As", "quadrupole_coupling_size_MHz": 77.1, "highest_NQR_line_MHz": 38.6}, "As3": {"Vzz_1e21_V_per_m2": 2.19, "asymmetry": 0.36, "isotope": "75As", "quadrupole_coupling_size_MHz": 16.5, "highest_NQR_line_MHz": 8.42}}}, "ground_state": {"method": "r²SCAN", "program": "dft", "energy_above_hull_meV_per_atom": 77, "magnetic_order": "none"}, "notes_on_the_results": {"notes": ["By Löwdin's projections, Cu's d orbitals hold 9.73 electrons, and dxy + dx²−y² − (dxz + dyz)/2 − dz² is −0.01, with z along the axis of Vzz. These counts move charge from anions to cations, so they compare only between sites with like neighbours, and to about 0.03 electron. A positive imbalance makes Vzz more positive, but uneven p orbitals, which aren't counted, often outweigh it.", "At Sr, Rh1, Rh2, As1, As2 and As3, a coarser mesh of k-points may change the gradient by up to a quarter, or by 0.04 × 10²¹ V/m² where it is small."]}, "run_times": {"this_property": ["r²SCAN single point with electric field gradients (10 atoms, 2,028 k-points): 35 s on 16 vCPUs (AMD EPYC).", "r²SCAN single point with electric field gradients (10 atoms, 968 k-points): 61 s on 4 vCPUs (AMD EPYC).", "r²SCAN single point (10 atoms, 486 k-points): 55 s on 4 vCPUs (AMD EPYC).", "Together these used 17 vCPU-minutes."]}}